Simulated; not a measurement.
{"formula": "CaC2O4", "space_group": "Pmna", "property": "point defect", "of": {"defect": "C vacancy", "site": ["C", "4h", 0, 0.4335, 0.9307]}, "method": {"name": "r²SCAN supercell at one k-point, searched from several starting structures in PBEsol, corrected for its size, and set against HSE06's band edges", "program": "VASP 6.6.1, with our DFT code for the band edges and the permittivity, and pydefect 0.10.1 for the correction"}, "notes": ["The remaining notes are on the crystal's structure and ground state.", "The gap in r²SCAN is typically 20 to 30% too narrow, by our tests."], "caution": "Some of these results are doubtful; see the notes after them.", "structure": {"cell": {"a": 7.375, "b": 6.198, "c": 9.56}, "sites": [["Ca", "4h", 0, 0.0911, 0.1797], ["C", "4e", 0.3943, 0, 0], ["C", "4h", 0, 0.4335, 0.9307], ["O", "4h", 0, 0.2311, 0.9459], ["O", "4h", 0, 0.4667, 0.182], ["O", "8i", 0.1815, 0.0502, 0.3872]], "relaxed_in": "r²SCAN", "starting_structure": "a calculated one from the Materials Project"}, "values": {"host_band_gap_eV": 4.93, "stable_charges": [1, 0, -1], "transition_levels": [{"charges": "+1/0", "above_valence_band_eV": 1.15, "below_conduction_band_eV": 3.78}, {"charges": "0/-1", "above_valence_band_eV": 3.92, "below_conduction_band_eV": 1.01}], "formation_energy_with_fermi_level_at_valence_band_top_eV": {"+2": 2.21, "+1": 2.08, "0": 3.23, "-1": 7.15, "-2": 12.21}, "formation_energy_with_fermi_level_in_mid_gap_eV": 3.23, "growth_for_these_energies": {"favours_the_defect": "most", "chemical_potentials_from_elements_at_0_K_eV": {"C": 0.0}, "in_equilibrium_with": ["the phases into which the crystal would decompose, in its place", "elemental C"]}, "unpaired_electrons": {"+1": 1, "0": 0, "-1": 1}, "capture_of_a_carrier": {"charge_before": 1, "captures": "electron", "zero_phonon_line_eV": 3.78, "relaxation_energy_eV": 1.6, "mean_phonon_energy_meV": 104, "huang_rhys_factor": 15.5, "classical_barrier_to_nonradiative_capture_eV": 0.74, "emission_peak_if_radiative_eV": 2.17, "emission_width_at_300_K_eV": 0.98}}, "ground_state": {"method": "r²SCAN", "program": "our DFT code", "energy_above_hull_meV_per_atom": 70, "magnetic_order": "none"}, "notes_on_the_results": {"notes": ["Charges from +2 to −2 were calculated, in a supercell of 56 atoms whose images lie 9.6 Å apart. There, at one mean-value k-point, away from Γ, VASP relaxed 19 defect structures with PBEsol, and then, with r²SCAN, the best at each charge that the defect held. A relaxation stops, often at its first step in the second functional, once it is predicted to gain under 4 meV more in the first or 8 meV in the second, and that gain is counted. One that runs out of steps may have up to 50 meV left. The size correction (after Kumagai and Oba) uses a static permittivity of 4.1 to 4.5 by axis. Of three sites it is on the one that is lowest at a charge of 0, by 0.25 and 0.25 eV in PBEsol. Its other charges were started only there, and on another site its levels may differ. Of the four sites that C has, only three were calculated.", "Aligned by the mean electrostatic potential, HSE06's valence-band top lies 0.84 eV below r²SCAN's, and its conduction-band bottom 0.51 eV above r²SCAN's, whose gap is 3.57 eV with the supercell's settings. Unless it is said below, a deep level stays put while those edges move, so its depth changes by that edge's shift.", "At a charge of 0, one O atom nearby moves 1.2 Å, into the empty site, and then has 1 C at 1.36 Å and 1 O at 1.44 Å. At a charge of −1, with one unpaired electron and 89% of the atoms' spin on one O, one O atom nearby moves 1.3 Å, and then has 1 C at 1.29 Å, while one other O atom moves 0.7 Å. At a charge of +1, with one unpaired electron and 90% of the atoms' spin on two O, one O atom nearby moves 1.2 Å, into the empty site, and then has 1 O at 1.32 Å and 1 C at 1.53 Å.", "At a charge of −2 it or the atoms near it can rearrange, but the best such structure that was found misses being stable by 0.13 eV where it comes nearest: one O atom nearby moves 1.8 Å, and then has 1 C at 1.28 Å, while one other O atom moves 1.1 Å.", "These energies put the crystal 70 meV per atom above its competing phases of other formulas, so it is taken as level with them, which narrows the chemical potentials' range or fixes them.", "At a charge of +1 the defect can capture an electron from the conduction-band bottom, which frees 3.78 eV. The atoms then move, by 2.6 amu^½ Å in mass-weighted distance, and give 1.60 eV to phonons, so the emission peaks at 2.17 eV. Of that relaxation, 0.47 eV is the correction for the cell's size, mostly for the ions' polarisation beyond it. The motion and its forces are only those within the cell. By the forces that set off that motion, the phonons' mean energy is 104 meV, and so the Huang–Rhys factor is 15. That makes the band 0.96 eV wide at half its height in the cold, and 0.98 eV at 300 K. The two states' parabolas cross 0.74 eV up, which is the classical barrier to capture without light. Any error in HSE06's gap passes into these energies. Stiff modes rule the phonons' mean energy, so the Huang–Rhys factor is a lower bound. The electron is taken from its band's edge, though by this method it first traps itself in this crystal, by perhaps 1.24 eV, which would lower the zero-phonon line by as much. In our tests in GaN, this method's emission peaks were 0.15 to 0.9 eV too low.", "O₂ is taken as no richer than at 1000 K and 1 bar, and all else is at 0 K. No growth is in equilibrium with so unstable a crystal. Its own atoms' chemical potentials are on average 0.07 eV higher than those that are used, and one element's may be many times that, which would shift the formation energies, but not the levels.", "The size correction reaches 2.1 eV, so the energy at a charge of +2 and −2 is less sure. By this method, the last hole at a charge of +1 is bound hardly more deeply, if at all, than one that traps itself in the perfect crystal, which gains 1.29 eV with its self-interaction avoided. So it may belong or pass to the host, and that charge may not be stable. By this method, the last electron at a charge of −1 is bound hardly more deeply, if at all, than one that traps itself in the perfect crystal, which gains perhaps 1.24 eV with its self-interaction avoided. So it may belong or pass to the host, and that charge may not be stable. Only the nearest neighbours are listed, so longer bonds may be left out. HSE06 often makes so wide a gap too narrow, by a few tenths of an eV or, in the widest, by over 2 eV, so levels may lie further from one edge or both than is given, and one just inside the true gap may be missed. The edges' error also passes into the formation energies of charged states, and of those with a shallow or localised carrier.", "The remaining notes are on the crystal's structure and ground state.", "The crystal's relaxation began in space group P2/m with 28 atoms in the primitive cell, and ended within 0.03 Å of the higher symmetry of space group Pmna.", "Learned potentials relaxed some other structures of this formula and put them higher, and DFT didn't calculate them, so one may still be lower."], "on_the_method": {"known_error": "This sort of defect wasn't checked systematically, but donors' levels deeper than 0.1 eV were 0.4 eV from measured ones on average, and anion vacancies' 0.6 eV; formation energies were 0.5 eV off for Schottky and Frenkel pairs, nearly all in halides, and a like calculation of neutral oxygen vacancies was 0.8 eV off."}}, "run_times": {"this_property": ["Our DFT code, r²SCAN single point (28 atoms, 24 k-points): 14 s on 4 vCPUs (AMD EPYC).", "Our DFT code, r²SCAN single point (28 atoms, 90 k-points): 12 s on 16 vCPUs (AMD EPYC).", "Our DFT code, HSE06 single point with band energies (28 atoms, 12 k-points, bands at 1 k-point): 77 s on 16 vCPUs (AMD EPYC).", "Our DFT code, r²SCAN single point with band energies (28 atoms, 54 k-points, bands at 4 k-points): 9 s on 16 vCPUs (AMD EPYC).", "Our DFT code, r²SCAN DFPT Γ-point phonons, permittivity and Born charges with their ground state (28 atoms, 24 k-points): 17 min on 16 vCPUs (AMD EPYC).", "pydefect, finite-size charge corrections, 18 runs: 2 to 3 s each on 4 vCPUs (AMD EPYC), summing to 47 s.", "Its runs, timed or not, include those on the perfect crystal, and any on an element, but not those behind its hull of competing phases."]}}